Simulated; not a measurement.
{"formula": "KCaF3", "space_group": "Pm-3m", "property": "orbital make-up of the electronic states", "method": {"name": "r²SCAN, with Löwdin's projections of the states", "program": "our DFT code", "known_error": "In our tests on 61 crystals, our DFT code and VASP agreed within 0.05 eV on a centre and 1 point on a share nine times in ten, but another choice of orbitals often changes a share by 10 to 60% of itself, and typically moves a centre by 0.1 eV, or by 0.3 for an early metal's d and 0.7 for a metal's p."}, "notes": ["Our DFT code projects the states on free atoms' orbitals, made orthogonal by Löwdin's method, and our own script averages over energy, so counts and shares are approximate.", "A shell's centre is the mean energy of the middle 80% of its filled states, over all its element's atoms, and its marks are the means around their 10% and 90% points. Its count includes its share of the bonds, so a formally empty shell has one too.", "What a shell has below the lowest energy that is counted, as in the 2s bands of N, O and F, is left out, so its count can be short.", "Energies are from the valence-band top, and states are counted down to −12 eV, or −17 for K 3p. A shell may have gaps between its marks, so its centre is a mean and needn't be a level. Weight in a distant band can pull a mark far out, and the centre too.", "The shares of the highest filled and the lowest empty state are means over any states that are degenerate with them. Those within 0.3 eV can differ, since a flatter band nearby can outweigh that state.", "The empty d shell of Ca is projected on for the shares, and not for the counts.", "The d shell of Ca is wide enough to take in part of the neighbours' states, so its weight in the filled states can be too high.", "The remaining notes are on the crystal's structure and ground state.", "A real form can lie above another if it is made at high pressure or temperature. DFT can also misrank two forms, as r²SCAN puts rutile above anatase, and hcp Co above bcc.", "The gap of a halide in r²SCAN is typically 25 to 35% too narrow, by our tests."], "caution": "Some of these results are doubtful; see the notes after them.", "values": {"filled_shells": {"K 3p": {"electrons_per_atom": 6.0, "centre_eV": -10.19, "lower_mark_eV": -10.2, "upper_mark_eV": -10.2}, "F 2p": {"electrons_per_atom": 5.8, "centre_eV": -0.72, "lower_mark_eV": -1.3, "upper_mark_eV": -0.2}}, "shares_within_0.3_eV_of_the_valence_band_top_percent": {"F 2p": 99, "the rest": 1}, "shares_within_0.3_eV_of_the_conduction_band_bottom_percent": {"F 2p": 1, "the rest": 99}, "shares_of_the_highest_filled_state_percent": {"F 2p": 100}, "shares_of_the_lowest_empty_state_percent": {"the rest": 100}}, "structure": {"cell": {"a": 4.416}, "sites": [["K", "1a", 0, 0, 0], ["Ca", "1b", 0.5, 0.5, 0.5], ["F", "3c", 0, 0.5, 0.5]], "relaxed_in": "r²SCAN", "starting_structure": "a calculated one from the Materials Project"}, "ground_state": {"method": "r²SCAN", "program": "our DFT code", "energy_above_hull_meV_per_atom": 30, "magnetic_order": "none"}, "notes_on_the_results": {"notes": ["The highest energy at which K 3p holds most of the states is −10.11 eV, and the next band begins 8.40 eV above that.", "The rest of the states lies in shells that aren't named, such as most elements' outer s, or in no orbital, as between the atoms. At the conduction-band bottom it is so large that the named shells are a poor description. Most metals' empty p shells aren't projected on, so their neighbours' counts and shares take in part of that weight.", "The remaining notes are on the crystal's structure and ground state.", "Another structure of this formula, one from the Materials Project in space group Pnma, lies 29 meV per atom below the crystal."]}, "run_times": {"this_property": ["Our DFT code, r²SCAN single point with density of states, 2 runs (5 atoms, 6×6×6 k-mesh, 13×13×13 k-mesh for the density of states): 6 s each on 4 vCPUs (AMD EPYC).", "Of these, the runs added for the analysis of the shells (methods run: r²SCAN) used 24 vCPU-seconds.", "Of these, the runs added for the analysis of the band edges (methods run: r²SCAN) used 24 vCPU-seconds.", "A calculation may also rest on runs that weren't added for it."]}}